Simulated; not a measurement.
{"formula": "Mo2O3", "space_group": "R-3c", "property": "core-level binding energy in X-ray photoemission", "of": {"line": "O 1s"}, "method": {"name": "r²SCAN+U (U = 2.7 eV on Mo) without the valence electrons' spin–orbit coupling, with a core electron taken out of one atom in a supercell of 80 atoms, and the valence electrons relaxed (ΔSCF)", "program": "dft", "known_error": "We have set no line with a U against a measurement. Without one, r²SCAN's own energies in crystals with a gap were usually too high, by up to 1.3 eV for a 1s line and 3.8 for others."}, "notes": ["The spins were started in the crystal's antiferromagnetic order.", "Counted from the valence band's top, an energy tells as much of that top as of the atom's charge, and a spectrum that is counted from the Fermi level would lie higher.", "The energies are the calculation's own, with no measured line to set their scale. In the supercell, the DFT code's search for a lower state of the electrons was off. Satellites, vibrations and surfaces are left out.", "The remaining notes are on the crystal's structure and ground state.", "The gap in r²SCAN+U may be too narrow, but a U on Mo or W can also open a gap in a crystal that is really a metal.", "r²SCAN+U can choose the wrong magnetic order, or give one to a crystal that really has none."], "caution": "The crystal's structure or ground state is in some doubt; see the notes after the results.", "structure": {"cell": {"a": 5.293, "c": 14.885}, "sites": [["Mo", "12c", 0, 0, 0.1546], ["O", "18e", 0.3099, 0, 0.25]], "relaxed_in": "r²SCAN+U (U = 2.7 eV on Mo)", "starting_structure": "a calculated one from the Open Quantum Materials Database"}, "values": {"binding_energy_from_the_valence_band_top_eV": 529.63, "counted_from": "the valence band's top"}, "ground_state": {"method": "r²SCAN+U", "program": "dft", "energy_above_hull_meV_per_atom": 0, "magnetic_order": "antiferromagnetic"}, "notes_on_the_results": {"notes": ["The same calculation in plain r²SCAN gives 530.62 eV.", "The hole leaves the supercell charged. The DFT code adds 0.35 eV for its periodic images, with the electrons' permittivity of 6.0 to 6.3 that it gives in PBEsol+U.", "The remaining notes are on the crystal's structure and ground state.", "The crystal's relaxation moved far from the starting structure.", "The lowest calculated mixture of competing phases rests on the fitted energy of Mo, with which that metal's compounds are usually off by 0.1 eV for each of its atoms, and seldom by over 0.3. Alloys and other metal-rich compounds of Mo are left out in r²SCAN+U, and one of them might lower the mixture.", "A U works against bonds between atoms of Mo or W, and favours moments in their place. In this crystal, atoms of Mo or W have moments, and their polyhedra share edges or faces. Not all such neighbours really bond. But if these do, their moments, their couplings and the gap may be false, and a form with shorter bonds may be more stable. An oxide may also seem much more stable than it is: of 36 with such moments, the U lowered the energy above the hull in 28, and by over 100 meV per atom in 11."]}, "run_times": {"this_property": ["r²SCAN+U single point (10 atoms, 72 k-points, spin-polarised): 10 s on 4 vCPUs (AMD EPYC).", "PBEsol+U DFPT permittivity and Born charges with their ground state (10 atoms, 108 k-points, further k-points of its own for the field's response, spin-polarised): 17 s on 16 vCPUs (AMD EPYC).", "pydefect, image-charge correction: 3 s on 4 vCPUs (AMD EPYC).", "r²SCAN+U ΔSCF core-level binding energy from a ground state and a core-hole run (80 atoms, 9 k-points, spin-polarised): 4.7 min on 16 vCPUs (AMD EPYC).", "r²SCAN single point (10 atoms, 72 k-points, spin-polarised): 9 s on 4 vCPUs (AMD EPYC).", "r²SCAN ΔSCF core-level binding energy from a ground state and a core-hole run (80 atoms, 9 k-points, spin-polarised): 3.8 min on 16 vCPUs (AMD EPYC).", "Together these used 2.3 vCPU-hours."]}}